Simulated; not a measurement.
{"formula": "Li2MnSiO4", "space_group": "Pmn2_1", "property": "effective masses", "method": {"name": "r²SCAN+U without spin–orbit coupling or phonons, as the bare bands' conductivity masses, averaged over each edge's carriers at 300 K", "program": "The DFT code and BoltzTraP2 26.3.1"}, "notes": ["A carrier's mass is the harmonic mean over directions.", "The distance to the next band is the least at one k-point, among the states within 0.1 eV of the edge.", "The masses are averaged over magnetic domains.", "The moments are held in their order, which a real crystal may have lost at 300 K. Another order, even of nearly the same energy, can halve or double a heavy mass.", "These masses can depend strongly on the U, and with the same U two codes differed by a quarter in one of our tests. Real carriers in such a crystal may hop as small polarons, which are left out.", "The remaining notes are on the crystal's structure and ground state.", "In our tests on oxides of divalent Mn or Ni, the gap in r²SCAN with a U was mostly too narrow, by up to 1.8 eV.", "r²SCAN+U can choose the wrong magnetic order, or give one to a crystal that really has none."], "caution": "Some of these results are doubtful; see the notes after them.", "values": {"electron_mass_mₑ": 0.51, "electron_masses_by_direction_mₑ": {"along a": 0.49, "along c": 0.5, "along b": 0.53}, "electron_density_of_states_mass_mₑ": 0.5, "effective_density_of_conduction_states_at_300_K_per_cm3": 8.9e+18, "distance_to_the_next_conduction_band_of_its_spin_eV": 1.27, "hole_mass_mₑ": 21, "hole_masses_by_direction_mₑ": {"along a": 18, "along c": 19, "along b": 29}, "hole_density_of_states_mass_mₑ": 20, "effective_density_of_valence_states_at_300_K_per_cm3": 2.2e+21, "distance_to_the_next_valence_band_of_its_spin_eV": 0.0}, "structure": {"cell": {"a": 6.312, "b": 5.343, "c": 4.968}, "sites": [["Li", "4b", 0.2492, 0.1691, 0], ["Mn", "2a", 0, 0.3297, 0.4971], ["Si", "2a", 0, 0.6793, 0.0071], ["O", "2a", 0, 0.3839, 0.913], ["O", "2a", 0, 0.6875, 0.3365], ["O", "4b", 0.2118, 0.8212, 0.8932]], "relaxed_in": "r²SCAN+U (U = 1.7 eV on Mn)", "starting_structure": "a measured one from the Crystallography Open Database"}, "ground_state": {"method": "r²SCAN+U", "program": "dft", "energy_above_hull_meV_per_atom": 0, "magnetic_order": "antiferromagnetic"}, "notes_on_the_results": {"notes": ["The magnetic cell is twice as large as the crystal's primitive cell. That folds the bands, so the next band can be the same one, brought from another wavevector."], "on_the_method": {"known_error": "We have no test on magnets or on bands as narrow as its holes', whose masses depend strongly on the functional and the U, and whose real carriers often hop as small polarons."}}, "run_times": {"this_property": ["r²SCAN+U single point with band energies, 6 runs (32 atoms, 5×5×5 k-mesh, spin-polarised): from 14 s (bands at 1 k-point) to 2.1 min (bands at 320 k-points) on 16 vCPUs (AMD EPYC), summing to 6.1 min.", "BoltzTraP2, band interpolation and Boltzmann transport (32 atoms, 12 bands, 345 irreducible k-points): 9 s on 4 vCPUs (AMD EPYC).", "Together these used 98 vCPU-minutes."]}}